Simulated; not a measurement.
{"film": "amorphous In–Ga–Zn oxide (In:Ga:Zn = 1:4:1)", "defect": "two H in an oxygen vacancy", "method": "Plane-wave PAW DFT in VASP 6.6.1, with the potentials In_d, Ga_d_GW, Zn, O and H, at 450 eV, in a periodic amorphous cell of about 72 metal atoms, made self-consistent at the one k-point (¼, ¼, ¼). Each run begins with a rough one in PBEsol, which in a charged cell gives a BRMIX warning, as it starts from neutral atoms. Every run is a single point at a structure that r²SCAN relaxed in our DFT code, in a cell that a learned potential had quenched. A defect's structure is a minimum from a search about one site. It needn't be the lowest there, nor its charge the stable one. The cell has one defect for about 100 O, and a uniform background cancels any charge. Its O are matched to the perfect film's by the least movement, which also names any vacant site, and a distance from the defect is from the nearest of that site and its H. r²SCAN and LAK are meta-GGAs, and HSE06 is a screened hybrid. A shift is a core electron's binding energy, as XPS sees it, less its element's mean in the perfect cell. An initial-state shift has no hole, and is that of the depth of r²SCAN's 1s level, for the metals too. A shift with the hole comes from the cost in total energy of taking an electron from one atom's O 1s, In 3d, Ga 2p or Zn 2p shell and out of the cell, while the valence electrons relax, without spin, and the atoms and the other core electrons are held. That cost less the 1s level's depth is set against its mean over eight O, or two atoms of that metal, drawn at random from the perfect cell, and the difference is added to the initial-state shift. A defect's cell is aligned with the perfect one on the levels of the half of the atoms that lie furthest from the defect. The atoms described are any hydroxyl's O, the nearest metal to any H on metal and, where electrons are trapped, the nearby metal or pair of metals whose spheres gain most s electrons in r²SCAN. Beside an H, those must also match the metals that hold the electrons in our DFT code. If that leaves no O or no metal, the most changed one is added, which is that within 4 Å whose 1s level the defect moves most, up or down. In, Ga and Zn count as bonded to O within 2.65, 2.35 and 2.5 Å, and to H within 2.45, 2.2 and 2.25, and H to O within 1.3.", "film's_making": "The film is modelled by 8 cubic, periodic and stoichiometric cells of 174 atoms, with no surface and no hydrogen of their own. A learned potential cooled each from a melt, at 10 K/ps from 1,900 to 700 K, at no pressure. r²SCAN relaxed the cells to zero pressure, though a cube keeps a shear stress of about 1 GPa, and aged them: it put a vacancy (neutral, and +2) or a proton at each O, or a hydride beside each metal atom, relaxed, undid that and relaxed again, and kept any form that was over 0.04 eV lower with no O–O or metal–metal bond. A wider search can still find lower ones. A sputtered or ALD film isn't made so, and its structure may differ.", "known_errors": "An initial-state shift can have the wrong sign beside a defect: in our first 450 or so defects, r²SCAN's hole added 0.4 to 1.0 eV at a hydroxyl, and took 0.3 to 1.0 eV from a metal with trapped electrons, 0.2 ± 0.1 from a hydride's metal and 0.1 ± 0.2 from an O beside a vacancy. Beside a charged defect that was alone, with no free carriers, the shifts would be roughly 0.2 eV higher for each positive charge and lower for each negative one, which can be 100% of them, and that isn't added. The few drawn atoms leave the zero of the shifts with a hole unsure by about 0.04 eV, or 8% of a shift of 0.5 eV. In five defects' cells, a cutoff of 600 eV or four k-points moved r²SCAN's shifts by at most 0.01 eV, or 2% of their mean size. Between gases, such shifts were within about 5% of those of PySCF with all electrons, though each metal had only two or three gases. No larger cell was tried, and no second code has repeated a film.", "lab_check": "Against hydroxyls' measured O 1s shifts in eight crystalline hydroxides and oxyhydroxides, r²SCAN's were 14% (0.16 eV) off on average, mostly too small, which passes our bar of 25%. LAK's and HSE06's were 12% off. In amorphous InGaZnO₄, ZnGa₂O₄ and ZnAl₂O₄, seven separations of O 1s from a metal's line, less the same in that metal's own oxide, were 92% (0.23 eV) off in r²SCAN, which misses that bar, though the sources themselves scatter by 0.1 to 0.3 eV. The shifts of metal–metal bonds in GaSe and InSe had the right sign and were 33% too small, but are too few for a test. No shift at a vacancy or a hydride was checked.", "series": "XPS shifts: pairs of H in oxygen vacancies in amorphous In–Ga–Zn oxide (In:Ga:Zn = 1:4:1)", "cell": {"name": "cell 5, site 133", "atoms_with_no_defect": "In12 Ga48 Zn12 O102", "side_Å": 12.86, "film's_density_g/cm³": 5.53}, "charge": "0", "hydrogen_is": "two H on metals", "metals_about_the_vacant_site_in_the_perfect_film": "Ga3Zn", "atoms_within_4_Å_of_the_defect_or_described_below,_by_their_numbers_in_this_cell,_xyz_in_Å": "the vacant site: -0.22 -0.13 -0.22; H 173: 0.00 0.00 0.00; H 174: -2.32 -2.01 -1.09; Ga 59: 1.15 0.40 -1.07; Ga 48: -2.68 -3.40 -1.91; Ga 55: -0.27 -0.28 1.75; Zn 60: -1.26 -1.25 -2.42; O 159: -2.19 -0.50 1.08; Ga 29: -2.48 0.73 -0.27; O 165: -0.65 -3.15 -2.48; O 134: -3.10 -2.02 -3.49; O 122: -1.93 0.47 -2.01; O 104: -2.88 -4.33 -0.21; O 84: 1.35 -1.21 2.00; O 171: 0.85 -0.48 -2.67; O 163: 0.01 1.49 2.28; O 124: -1.49 2.31 0.02; O 169: 2.54 -0.80 -0.77; O 100: -4.66 -0.47 -1.22; O 81: 1.45 2.19 -1.05; O 140: -4.67 -3.38 -1.88; Ga 56: -4.75 -1.47 -2.79; Ga 22: -3.24 -1.86 1.90; O 92: -0.14 -3.25 0.82; O 99: -4.76 -2.34 0.94; Ga 35: -1.47 -4.48 0.95; Ga 51: 2.87 -1.39 0.99; Zn 70: 0.52 -3.82 -0.92; Ga 36: -4.82 -4.07 -0.05; Ga 46: -0.63 3.10 1.48; O 72: -2.43 -5.07 -2.88; O 111: -0.89 -1.12 3.28; O 98: -2.53 -3.55 2.35; Ga 45: -5.77 -0.95 0.20; Ga 20: 2.21 -1.85 -2.65; O 106: -0.83 -1.16 -4.57; Zn 66: 0.27 -2.78 2.75; Ga 14: -0.21 -2.91 -4.28", "atoms": [{"line": "O 1s of atom 159", "is": "the most changed O within 4 Å", "neighbours_(and_how_many_O_each_metal_has)": "Ga at 1.85 Å (4 O), Ga at 1.91 Å (4 O), Ga at 2.05 Å (4 O)", "from_the_defect_Å": 2.38, "in_the_perfect_film": "Ga at 1.85 Å (4 O), Ga at 1.87 Å (5 O), Ga at 2.16 Å (5 O)", "moved_from_there_Å": 0.18, "initial-state_shift_in_r²SCAN_eV": 0.6, "of_which_the_change_from_the_perfect_film_eV": 0.74, "shift_with_the_hole_eV": {"r²SCAN": 0.56, "LAK": 0.59, "HSE06": 0.58}}, {"line": "Ga 2p of atom 59", "is": "the nearest metal to an H on metal", "neighbours": "O at 1.81, 1.85 and 1.86 Å; H at 1.62 Å; nearest metal Ga at 2.95 Å", "from_the_defect_Å": 1.62, "in_the_perfect_film": "O at 1.80, 1.85, 1.86 and 1.89 Å; nearest metal Zn at 2.82 Å", "moved_from_there_Å": 0.16, "initial-state_shift_in_r²SCAN_eV": 0.2, "of_which_the_change_from_the_perfect_film_eV": 0.28, "shift_with_the_hole_eV": {"r²SCAN": -0.03, "LAK": -0.05, "HSE06": -0.05}}, {"line": "Ga 2p of atom 48", "is": "the nearest metal to an H on metal", "neighbours": "O at 1.94, 1.95, 1.99, 2.13 and 2.14 Å; H at 1.66 Å; nearest metal Zn at 2.63 Å", "from_the_defect_Å": 1.66, "in_the_perfect_film": "O at 1.87, 1.88, 1.91, 2.01 and 2.01 Å; nearest metal Ga at 2.91 Å", "moved_from_there_Å": 0.21, "initial-state_shift_in_r²SCAN_eV": -0.17, "of_which_the_change_from_the_perfect_film_eV": -0.2, "shift_with_the_hole_eV": {"r²SCAN": -0.4, "LAK": -0.35, "HSE06": -0.45}}], "other_atoms_within_4_Å": {"columns": "the atom (and its neighbours), its distance from the defect in Å, its initial-state shift in r²SCAN, and the change in that from the perfect film, in eV", "rows": ["Ga 55 (4 O and 1 H, was 5 O) 1.79 0.06 0.47", "Zn 60 (5 O and 1 H, was 5 O) 1.86 0.11 -0.19", "Ga 29 (4 O, was 5 O) 2.42 0.30 0.34", "O 165 (Ga2Zn2) 2.46 -0.21 -0.73", "O 134 (InGa2Zn, was InGa2) 2.52 -0.51 -0.16", "O 122 (Ga2Zn) 2.54 0.07 0.16", "O 104 (Ga3) 2.55 -0.56 -0.26", "O 84 (Ga2Zn) 2.69 -0.57 0.24", "O 171 (InGa2Zn) 2.69 0.07 -0.04", "O 163 (InGa2) 2.72 0.12 0.23", "O 124 (InGa2) 2.75 -0.18 -0.02", "O 169 (InGa3) 2.77 -0.10 0.01", "O 100 (Ga3) 2.80 -0.23 0.13", "O 81 (InGaZn) 2.83 0.05 -0.01", "O 140 (InGa3) 2.83 -0.24 -0.01", "Ga 56 (5 O) 3.01 -0.47 -0.01", "Ga 22 (4 O) 3.13 0.54 0.26", "O 92 (GaZn2) 3.16 -0.83 0.01", "O 99 (Ga3) 3.19 0.28 0.06", "Ga 35 (5 O) 3.33 -0.30 -0.14", "Ga 51 (4 O) 3.33 -0.43 0.08", "Zn 70 (4 O) 3.38 -0.01 -0.26", "Ga 36 (5 O) 3.40 -0.20 0.04", "Ga 46 (5 O) 3.49 -0.23 0.03", "O 72 (Ga3) 3.55 0.23 -0.25", "O 111 (Ga2Zn) 3.58 -0.50 0.10", "O 98 (Ga3) 3.78 0.29 -0.01", "Ga 45 (4 O) 3.83 -0.40 0.12", "Ga 20 (5 O) 3.85 -0.09 -0.11", "O 106 (In2GaZn) 3.88 -0.18 -0.01", "Zn 66 (5 O) 3.92 -0.34 0.07", "Ga 14 (4 O) 3.93 -0.02 -0.27"]}, "initial-state_shifts_in_r²SCAN_of_the_cell's_101_O": {"mean_change_from_the_perfect_film_of_the_19_within_4_Å_eV": 0.01, "greatest_eV": {"here": 1.19, "at_the_same_sites_in_the_perfect_film": 1.21}, "number_over_+0.8_eV": {"here": 3, "at_the_same_sites_in_the_perfect_film": 3}}, "mean_seconds_for_one_hole_on_16_vCPUs,_with_the_last_two_starting_from_r²SCAN's_orbitals": {"the start in PBEsol": 274, "r²SCAN": 401, "LAK": 440, "HSE06": 2701}, "run_times": ["r²SCAN ground state, with core levels and field gradients, in VASP, 2 runs (174 to 175 atoms): 490 to 768 s each on 16 vCPUs (AMD EPYC, Intel Xeon).", "single points with a core hole in r²SCAN, then LAK, then HSE06, in VASP, 3 runs (175 atoms): 3,647 to 3,977 s each on 16 vCPUs (AMD EPYC, Intel Xeon).", "LAK ground state, with core levels and field gradients, in VASP (175 atoms): 832 s on 16 vCPUs (AMD EPYC).", "HSE06 ground state, with core levels and field gradients, in VASP (175 atoms): 4,699 s on 16 vCPUs (AMD EPYC)."]}